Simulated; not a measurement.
{"formula": "FePS", "space_group": "Pmn2_1", "property": "orbital make-up of the electronic states", "method": {"name": "r²SCAN, with Löwdin's projections of the states", "program": "our DFT code", "known_error": "In our tests on 61 crystals, our DFT code and VASP agreed within 0.05 eV on a centre and 1 point on a share nine times in ten, but another choice of orbitals often changes a share by 10 to 60% of itself, and typically moves a centre by 0.1 eV, or by 0.3 for an early metal's d and 0.7 for a metal's p."}, "notes": ["Our DFT code projects the states on free atoms' orbitals, made orthogonal by Löwdin's method, and our own script averages over energy, so counts and shares are approximate.", "A shell's centre is the mean energy of the middle 80% of its filled states, over all its element's atoms, and its marks are the means around their 10% and 90% points. Its count includes its share of the bonds, so a formally empty shell has one too.", "Energies are from the Fermi level, and states are counted down to −12 eV, or −17 for P 3p and S 3p. A shell may have gaps between its marks, so its centre is a mean and needn't be a level. Weight in a distant band can pull a mark far out, and the centre too.", "Densities of states are of both spins, and are converged to about 5%, except beside narrow peaks and in dips. Those at the Fermi level are averaged over about 0.1 eV, so beside a steep edge they take in its tail.", "The rest of the states lies in shells that aren't named, such as most elements' outer s, or in no orbital, as between the atoms. Most metals' empty p shells aren't projected on, so their neighbours' counts and shares take in part of that weight.", "The remaining notes are on the crystal's structure and ground state.", "r²SCAN can give a metal moments that are too large, or that the real one lacks, and can choose the wrong order."], "values": {"filled_shells": {"Fe 3d": {"electrons_per_atom": 6.9, "centre_eV": -2.29, "lower_mark_eV": -5.1, "upper_mark_eV": -0.9}, "P 3p": {"electrons_per_atom": 3.4, "centre_eV": -4.27, "lower_mark_eV": -9.1, "upper_mark_eV": -1.7}, "S 3p": {"electrons_per_atom": 4.4, "centre_eV": -5.1, "lower_mark_eV": -8.5, "upper_mark_eV": -2.1}}, "states_at_the_fermi_level_per_eV_per_atom": 0.15, "mean_states_per_eV_per_atom_in_ranges_from_the_fermi_level": {"−1.5 to 0 eV": 0.58, "−0.3 to 0 eV": 0.15, "0 to 0.3 eV": 0.15, "0 to 1.5 eV": 0.35}, "shares_at_the_fermi_level_percent": {"Fe 3d": 47, "S 3p": 35, "P 3p": 15, "the rest": 4}, "states_at_the_fermi_level_per_eV_per_atom_of_its_element": {"Fe 3d": 0.21, "P 3p": 0.065, "S 3p": 0.15}}, "structure": {"cell": {"a": 3.141, "b": 4.658, "c": 5.519}, "sites": [["Fe", "2a", 0, 0.2488, 0], ["P", "2a", 0, 0.4357, 0.3701], ["S", "2a", 0, 0.0713, 0.6217]], "relaxed_in": "r²SCAN", "starting_structure": "a calculated one from the Open Quantum Materials Database"}, "ground_state": {"method": "r²SCAN", "program": "our DFT code", "energy_above_hull_meV_per_atom": 28, "magnetic_order": "antiferromagnetic"}, "notes_on_the_results": {"notes": ["Within 1.5 eV of the Fermi level the density of states, per eV and atom and averaged over about 0.1 eV, is highest (1.21) at −1.00 eV. It stays above half of that from −2.18 to −0.83 eV, which reaches beyond those 1.5 eV. Within 1.5 eV of the Fermi level it is lowest (0.13) at −0.10 eV.", "The remaining notes are on the crystal's structure and ground state.", "The crystal lies 28 meV per atom above another structure of this formula, one from our own calculations in space group P2_1/c."]}, "run_times": {"this_property": ["Our DFT code, r²SCAN single point with density of states (6 atoms, 616 k-points, 3,528-point k-mesh for the density of states, spin-polarised): 50 s on 16 vCPUs (AMD EPYC)."]}}